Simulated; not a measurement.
{"series": "added HBr, on bare tetragonal SrTiO₃(001), SrO-ended", "what_changes": "the coverage", "about": "These values are gathered from the members' own records, and the series may have further members that aren't given here. A pair of members is compared in the methods that have both. The methods disagree on it if two put it in opposite orders, each by more than any stated margin, and it's otherwise too close to tell if one is within that margin. Signs are counted likewise. A percentage is null where the mean size is within the margin. Agreement between methods doesn't show that they're right.", "quantities": [{"quantity": "the mean energy of HBr(g) → HBr(surface, split or whole), in eV", "methods_and_checks": ["r²SCAN+rVV10, on the lowest structures that a search on learned potentials and DFT's relaxations found. A mean or a change counts from the starting surface. RPBE, rev-vdW-DF2 and HSE06 are single points on the r²SCAN+rVV10 structures and lattice, and of those only rev-vdW-DF2 has dispersion. The cell keeps the untreated lattice, so a modified layer can be strained. Energies have no zero-point, thermal or spin–orbit terms, and none is a barrier. These values haven't been checked against measurements."], "members": [{"member": "0.8 per nm², or 1/4 for each (1×1) cell of the unreconstructed face (a tetragonal cell, with twice the cubic one's area)", "note": "The added atoms lie on the surface, and break none of its back bonds. Still whole: 0 of the 1 HBr.", "r²SCAN+rVV10": -2.87, "RPBE": -2.42, "rev-vdW-DF2": -2.62, "HSE06": -2.74}, {"member": "2.5 per nm², or 3/4 for each (1×1) cell of the unreconstructed face (a tetragonal cell, with twice the cubic one's area)", "note": "The added atoms lie on the surface, and break none of its back bonds. Still whole: 0 of the 3 HBr.", "r²SCAN+rVV10": -2.58, "RPBE": -2.06, "rev-vdW-DF2": -2.34, "HSE06": -2.42}, {"member": "5.0 per nm², or 3/2 for each (1×1) cell of the unreconstructed face (a tetragonal cell, with twice the cubic one's area)", "note": "Back bonds broken in the cell: 12. Added atoms that lie beneath a neighbour, other than H on N, O or a halogen: 2. Atoms other than H, N, O, S and halogens that lie over 1.2 Å from the starting places that they best match: 2 Sr (up to 3.6 Å; 2 lifted by over 1.5 Å, and at most 2.7). Still whole: 0 of the 6 HBr.", "r²SCAN+rVV10": -2.28, "RPBE": -1.77, "rev-vdW-DF2": -2.06, "HSE06": -2.11}, {"member": "7.4 per nm², or 9/4 for each (1×1) cell of the unreconstructed face (a tetragonal cell, with twice the cubic one's area)", "note": "Back bonds broken in the cell: 18. Added atoms that lie beneath a neighbour, other than H on N, O or a halogen: 7. Atoms other than H, N, O, S and halogens that lie over 1.2 Å from the starting places that they best match: 3 Sr (up to 4.8 Å; 3 lifted by over 1.5 Å, and at most 4.0). Still whole: 0 of the 9 HBr.", "r²SCAN+rVV10": -2.04, "RPBE": -1.58, "rev-vdW-DF2": -1.83, "HSE06": -1.89}, {"member": "9.9 per nm², or 3 for each (1×1) cell of the unreconstructed face (a tetragonal cell, with twice the cubic one's area)", "note": "Back bonds broken in the cell: 33. Added atoms that lie beneath a neighbour, other than H on N, O or a halogen: 8. Atoms other than H, N, O, S and halogens that lie over 1.2 Å from the starting places that they best match: 4 Sr (up to 4.6 Å; 4 lifted by over 1.5 Å, and at most 4.1). Still whole: 0 of the 12 HBr. Its own record lists a doubt.", "r²SCAN+rVV10": -1.86, "RPBE": -1.43, "rev-vdW-DF2": -1.66, "HSE06": -1.7}], "agreement": {"margin": 0.03, "all methods": {"on_each_member's_sign": {"agree": 5, "disagree": 0}, "on_each_pair's_order": {"agree": 10, "disagree": 0}}, "RPBE against r²SCAN+rVV10": {"on_each_member's_sign": {"agree": 5, "disagree": 0}, "on_each_pair's_order": {"agree": 10, "disagree": 0}, "mean_difference": 0.474, "mean_absolute_difference_as_percent_of_the_mean_size": 20.4, "mean_absolute_difference_in_changes_between_members_as_percent_of_their_mean_size": 9.4}, "rev-vdW-DF2 against r²SCAN+rVV10": {"on_each_member's_sign": {"agree": 5, "disagree": 0}, "on_each_pair's_order": {"agree": 10, "disagree": 0}, "mean_difference": 0.224, "mean_absolute_difference_as_percent_of_the_mean_size": 9.6, "mean_absolute_difference_in_changes_between_members_as_percent_of_their_mean_size": 5.1}, "HSE06 against r²SCAN+rVV10": {"on_each_member's_sign": {"agree": 5, "disagree": 0}, "on_each_pair's_order": {"agree": 10, "disagree": 0}, "mean_difference": 0.154, "mean_absolute_difference_as_percent_of_the_mean_size": 6.6, "mean_absolute_difference_in_changes_between_members_as_percent_of_their_mean_size": 3.5}}}, {"quantity": "the rise of the vacuum level over the slab's inside, in eV", "methods_and_checks": [{"for": ["0.8 per nm², or 1/4 for each (1×1) cell of the unreconstructed face (a tetragonal cell, with twice the cubic one's area)", "2.5 per nm², or 3/4 for each (1×1) cell of the unreconstructed face (a tetragonal cell, with twice the cubic one's area)"], "about": "r²SCAN+rVV10, on the lowest structures that a search on learned potentials and DFT's relaxations found. A mean or a change counts from the starting surface. RPBE, rev-vdW-DF2 and HSE06 are single points on the r²SCAN+rVV10 structures and lattice, and of those only rev-vdW-DF2 has dispersion. The cell keeps the untreated lattice, so a modified layer can be strained. Energies have no zero-point, thermal or spin–orbit terms, and none is a barrier. These values haven't been checked against measurements."}, {"for": ["5.0 per nm², or 3/2 for each (1×1) cell of the unreconstructed face (a tetragonal cell, with twice the cubic one's area)", "7.4 per nm², or 9/4 for each (1×1) cell of the unreconstructed face (a tetragonal cell, with twice the cubic one's area)", "9.9 per nm², or 3 for each (1×1) cell of the unreconstructed face (a tetragonal cell, with twice the cubic one's area)"], "about": "r²SCAN+rVV10, on the lowest structures that a search on learned potentials and DFT's relaxations found. A mean or a change counts from the starting surface. RPBE, rev-vdW-DF2 and HSE06 are single points on the r²SCAN+rVV10 structures and lattice, and of those only rev-vdW-DF2 has dispersion. The cell keeps the untreated lattice, so a modified layer can be strained. Energies have no zero-point, thermal or spin–orbit terms, and none is a barrier. These values haven't been checked against measurements. A rebuilt layer's shift of levels depends on the structure that its search ended in, which all the methods share. In 76 such layers a second search moved it by a mean 22% (0.24 eV) in r²SCAN+rVV10, and by up to 2 eV, with a change of sign. It moved 78 plain overlayers' shifts by a mean 4%, and seven of those by 0.05 to 0.5 eV."}], "members": [{"member": "0.8 per nm², or 1/4 for each (1×1) cell of the unreconstructed face (a tetragonal cell, with twice the cubic one's area)", "r²SCAN+rVV10": 1.26, "RPBE": 1.23, "rev-vdW-DF2": 1.19, "HSE06": 1.29}, {"member": "2.5 per nm², or 3/4 for each (1×1) cell of the unreconstructed face (a tetragonal cell, with twice the cubic one's area)", "r²SCAN+rVV10": 3.11, "RPBE": 3.03, "rev-vdW-DF2": 2.93, "HSE06": 3.19}, {"member": "5.0 per nm², or 3/2 for each (1×1) cell of the unreconstructed face (a tetragonal cell, with twice the cubic one's area)", "r²SCAN+rVV10": 2.89, "RPBE": 2.85, "rev-vdW-DF2": 2.73, "HSE06": 2.95}, {"member": "7.4 per nm², or 9/4 for each (1×1) cell of the unreconstructed face (a tetragonal cell, with twice the cubic one's area)", "r²SCAN+rVV10": 3.86, "RPBE": 3.8, "rev-vdW-DF2": 3.65, "HSE06": 3.94}, {"member": "9.9 per nm², or 3 for each (1×1) cell of the unreconstructed face (a tetragonal cell, with twice the cubic one's area)", "note": "Its own record lists a doubt.", "r²SCAN+rVV10": 4.48, "RPBE": 4.38, "rev-vdW-DF2": 4.21, "HSE06": 4.59}], "agreement": {"margin": 0.03, "all methods": {"on_each_member's_sign": {"agree": 5, "disagree": 0}, "on_each_pair's_order": {"agree": 10, "disagree": 0}}, "RPBE against r²SCAN+rVV10": {"on_each_member's_sign": {"agree": 5, "disagree": 0}, "on_each_pair's_order": {"agree": 10, "disagree": 0}, "mean_difference": -0.062, "mean_absolute_difference_as_percent_of_the_mean_size": 2.0, "mean_absolute_difference_in_changes_between_members_as_percent_of_their_mean_size": 2.4}, "rev-vdW-DF2 against r²SCAN+rVV10": {"on_each_member's_sign": {"agree": 5, "disagree": 0}, "on_each_pair's_order": {"agree": 10, "disagree": 0}, "mean_difference": -0.178, "mean_absolute_difference_as_percent_of_the_mean_size": 5.7, "mean_absolute_difference_in_changes_between_members_as_percent_of_their_mean_size": 6.1}, "HSE06 against r²SCAN+rVV10": {"on_each_member's_sign": {"agree": 5, "disagree": 0}, "on_each_pair's_order": {"agree": 10, "disagree": 0}, "mean_difference": 0.072, "mean_absolute_difference_as_percent_of_the_mean_size": 2.3, "mean_absolute_difference_in_changes_between_members_as_percent_of_their_mean_size": 2.4}}}, {"quantity": "the mean energy of HBr(g) → HBr(surface, split or whole), with the RPA, in eV", "methods_and_checks": ["r²SCAN+rVV10, as for the other mean energy. The RPA is exact exchange and the random-phase approximation's correlation on PBEsol's orbitals, in the DFT code, as single points without spin on the r²SCAN+rVV10 structures, and rSE adds renormalised single excitations. The slabs have one shifted k-point, or 2×2 where that needed a large correction, and 10 Å or more of vacuum, and the response a cutoff of 200 eV, with the DFT code's own corrections for the mesh and that cutoff. A 2×2 mesh moved three such energies by at most 2%, and six with large corrections by 1 to 22% (about 0.02 eV at most). 400 eV moved three on Si(100) by about 1%. These values haven't been checked against measurements."], "members": [{"member": "0.8 per nm², or 1/4 for each (1×1) cell of the unreconstructed face (a tetragonal cell, with twice the cubic one's area)", "note": "rSE may overbind on a metal with an empty d shell: against 13 measured adsorptions on TiO₂ it did so by a mean 29% (0.23 eV), where the plain RPA erred by 8%.", "r²SCAN+rVV10": -2.87, "RPA": -2.72, "RPA+rSE": -2.56}, {"member": "2.5 per nm², or 3/4 for each (1×1) cell of the unreconstructed face (a tetragonal cell, with twice the cubic one's area)", "note": "rSE may overbind on a metal with an empty d shell: against 13 measured adsorptions on TiO₂ it did so by a mean 29% (0.23 eV), where the plain RPA erred by 8%.", "r²SCAN+rVV10": -2.58, "RPA": -2.42, "RPA+rSE": -2.33}, {"member": "5.0 per nm², or 3/2 for each (1×1) cell of the unreconstructed face (a tetragonal cell, with twice the cubic one's area)", "note": "rSE may overbind on a metal with an empty d shell: against 13 measured adsorptions on TiO₂ it did so by a mean 29% (0.23 eV), where the plain RPA erred by 8%.", "r²SCAN+rVV10": -2.28, "RPA": -2.1, "RPA+rSE": -2.09}, {"member": "7.4 per nm², or 9/4 for each (1×1) cell of the unreconstructed face (a tetragonal cell, with twice the cubic one's area)", "note": "rSE may overbind on a metal with an empty d shell: against 13 measured adsorptions on TiO₂ it did so by a mean 29% (0.23 eV), where the plain RPA erred by 8%.", "r²SCAN+rVV10": -2.04, "RPA": -1.88, "RPA+rSE": -1.82}, {"member": "9.9 per nm², or 3 for each (1×1) cell of the unreconstructed face (a tetragonal cell, with twice the cubic one's area)", "note": "rSE may overbind on a metal with an empty d shell: against 13 measured adsorptions on TiO₂ it did so by a mean 29% (0.23 eV), where the plain RPA erred by 8%. Its own record lists a doubt.", "r²SCAN+rVV10": -1.86, "RPA": -1.7, "RPA+rSE": -1.64}], "agreement": {"margin": 0.03, "all methods": {"on_each_member's_sign": {"agree": 5, "disagree": 0}, "on_each_pair's_order": {"agree": 10, "disagree": 0}}, "RPA against r²SCAN+rVV10": {"on_each_member's_sign": {"agree": 5, "disagree": 0}, "on_each_pair's_order": {"agree": 10, "disagree": 0}, "mean_difference": 0.162, "mean_absolute_difference_as_percent_of_the_mean_size": 7.0, "mean_absolute_difference_in_changes_between_members_as_percent_of_their_mean_size": 2.3}, "RPA+rSE against r²SCAN+rVV10": {"on_each_member's_sign": {"agree": 5, "disagree": 0}, "on_each_pair's_order": {"agree": 10, "disagree": 0}, "mean_difference": 0.238, "mean_absolute_difference_as_percent_of_the_mean_size": 10.2, "mean_absolute_difference_in_changes_between_members_as_percent_of_their_mean_size": 10.5}}}, {"quantity": "the energy to take off SrBr₂(g), in eV", "methods_and_checks": ["r²SCAN+rVV10. Each value is one local removal from the lowest structure that a search found, with ligands from within 5 Å. What stays behind was only relaxed, so a value is an upper bound, and can jump by several eV between members with the atom that was within reach and how well its hole heals. All the methods share those structures, so their agreement doesn't make such a jump a trend in etching. None has been checked against a measurement. RPBE, rev-vdW-DF2 and HSE06 are single points on the r²SCAN+rVV10 structures and lattice, and of those only rev-vdW-DF2 has dispersion. The cell keeps the untreated lattice, so a modified layer can be strained. Energies have no zero-point, thermal or spin–orbit terms, and none is a barrier."], "members": [{"member": "2.5 per nm², or 3/4 for each (1×1) cell of the unreconstructed face (a tetragonal cell, with twice the cubic one's area)", "note": "Bonds cut: 5 Sr–O and 3 Sr–Br. It had 1 of its 2 ligands, and took 1 from other atoms.", "r²SCAN+rVV10": 4.49, "RPBE": 2.69, "rev-vdW-DF2": 4.14, "HSE06": 3.58}, {"member": "5.0 per nm², or 3/2 for each (1×1) cell of the unreconstructed face (a tetragonal cell, with twice the cubic one's area)", "note": "Bonds cut: 6 Sr–O and 6 Sr–Br. It had 1 of its 2 ligands, but by the net change it left 1 of those behind, and took 2 from other atoms.", "r²SCAN+rVV10": 3.75, "RPBE": 2.16, "rev-vdW-DF2": 3.44, "HSE06": 2.83}, {"member": "7.4 per nm², or 9/4 for each (1×1) cell of the unreconstructed face (a tetragonal cell, with twice the cubic one's area)", "note": "Bonds cut: 5 Sr–Br. It had 2 of its 2 ligands already.", "r²SCAN+rVV10": 3.53, "RPBE": 2.34, "rev-vdW-DF2": 3.29, "HSE06": 2.88}, {"member": "9.9 per nm², or 3 for each (1×1) cell of the unreconstructed face (a tetragonal cell, with twice the cubic one's area)", "note": "Bonds cut: 5 Sr–Br. It had 2 of its 2 ligands already. Its own record lists a doubt.", "r²SCAN+rVV10": 3.29, "RPBE": 2.33, "rev-vdW-DF2": 3.1, "HSE06": 2.75}], "agreement": {"margin": 0.03, "all methods": {"on_each_member's_sign": {"agree": 4, "disagree": 0}, "on_each_pair's_order": {"agree": 3, "disagree": 2, "too_close_to_tell": 1}}, "RPBE against r²SCAN+rVV10": {"on_each_member's_sign": {"agree": 4, "disagree": 0}, "on_each_pair's_order": {"agree": 3, "disagree": 2, "too_close_to_tell": 1}, "mean_difference": -1.39, "mean_absolute_difference_as_percent_of_the_mean_size": 36.8, "mean_absolute_difference_in_changes_between_members_as_percent_of_their_mean_size": 76.4}, "rev-vdW-DF2 against r²SCAN+rVV10": {"on_each_member's_sign": {"agree": 4, "disagree": 0}, "on_each_pair's_order": {"agree": 6, "disagree": 0}, "mean_difference": -0.273, "mean_absolute_difference_as_percent_of_the_mean_size": 7.2, "mean_absolute_difference_in_changes_between_members_as_percent_of_their_mean_size": 14.4}, "HSE06 against r²SCAN+rVV10": {"on_each_member's_sign": {"agree": 4, "disagree": 0}, "on_each_pair's_order": {"agree": 5, "disagree": 1}, "mean_difference": -0.755, "mean_absolute_difference_as_percent_of_the_mean_size": 20.1, "mean_absolute_difference_in_changes_between_members_as_percent_of_their_mean_size": 36.6}}}, {"quantity": "the energy to take off H₂O(g), in eV", "methods_and_checks": ["r²SCAN+rVV10. Each value is one local removal from the lowest structure that a search found, with ligands from within 5 Å. What stays behind was only relaxed, so a value is an upper bound, and can jump by several eV between members with the atom that was within reach and how well its hole heals. All the methods share those structures, so their agreement doesn't make such a jump a trend in etching. None has been checked against a measurement. RPBE, rev-vdW-DF2 and HSE06 are single points on the r²SCAN+rVV10 structures and lattice, and of those only rev-vdW-DF2 has dispersion. The cell keeps the untreated lattice, so a modified layer can be strained. Energies have no zero-point, thermal or spin–orbit terms, and none is a barrier."], "members": [{"member": "2.5 per nm², or 3/4 for each (1×1) cell of the unreconstructed face (a tetragonal cell, with twice the cubic one's area)", "note": "Bonds cut: 1 Ti–O, 2 Sr–O and 1 O–H. It had 1 of its 2 ligands, and took 1 from other atoms.", "r²SCAN+rVV10": 1.34, "RPBE": 0.72, "rev-vdW-DF2": 1.19, "HSE06": 1.11}, {"member": "5.0 per nm², or 3/2 for each (1×1) cell of the unreconstructed face (a tetragonal cell, with twice the cubic one's area)", "note": "Bonds cut: 1 Ti–O, 3 Sr–O and 1 O–H. It had 1 of its 2 ligands, and took 1 from other atoms.", "r²SCAN+rVV10": 2.0, "RPBE": 1.12, "rev-vdW-DF2": 1.78, "HSE06": 1.64}, {"member": "7.4 per nm², or 9/4 for each (1×1) cell of the unreconstructed face (a tetragonal cell, with twice the cubic one's area)", "note": "Bonds cut: 1 Ti–O, 2 Sr–O and 1 O–H. It had 1 of its 2 ligands, and took 1 from other atoms. With the rest in its lowest known form it would be 1.37 eV in r²SCAN+rVV10.", "r²SCAN+rVV10": 1.52, "RPBE": 0.5, "rev-vdW-DF2": 1.3, "HSE06": 1.06}, {"member": "9.9 per nm², or 3 for each (1×1) cell of the unreconstructed face (a tetragonal cell, with twice the cubic one's area)", "note": "Bonds cut: 1 Ti–O, 2 Sr–O and 1 O–H. It had 1 of its 2 ligands, and took 1 from other atoms. Its own record lists a doubt.", "r²SCAN+rVV10": 1.88, "RPBE": 0.97, "rev-vdW-DF2": 1.65, "HSE06": 1.45}], "agreement": {"margin": 0.03, "all methods": {"on_each_member's_sign": {"agree": 4, "disagree": 0}, "on_each_pair's_order": {"agree": 5, "disagree": 1}}, "RPBE against r²SCAN+rVV10": {"on_each_member's_sign": {"agree": 4, "disagree": 0}, "on_each_pair's_order": {"agree": 5, "disagree": 1}, "mean_difference": -0.857, "mean_absolute_difference_as_percent_of_the_mean_size": 50.9, "mean_absolute_difference_in_changes_between_members_as_percent_of_their_mean_size": 52.6}, "rev-vdW-DF2 against r²SCAN+rVV10": {"on_each_member's_sign": {"agree": 4, "disagree": 0}, "on_each_pair's_order": {"agree": 6, "disagree": 0}, "mean_difference": -0.205, "mean_absolute_difference_as_percent_of_the_mean_size": 12.2, "mean_absolute_difference_in_changes_between_members_as_percent_of_their_mean_size": 10.3}, "HSE06 against r²SCAN+rVV10": {"on_each_member's_sign": {"agree": 4, "disagree": 0}, "on_each_pair's_order": {"agree": 5, "disagree": 1}, "mean_difference": -0.37, "mean_absolute_difference_as_percent_of_the_mean_size": 22.0, "mean_absolute_difference_in_changes_between_members_as_percent_of_their_mean_size": 32.5}}}]}